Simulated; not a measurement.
{"formula": "Ge8Te7Se", "space_group": "R3m", "property": "Seebeck coefficient against doping and temperature", "of": {"carriers": "holes"}, "method": {"name": "Boltzmann equation at a constant relaxation time, on HSE06's bands with spin–orbit coupling, as our own script fitted them to its levels and r²SCAN's", "program": "The DFT code and BoltzTraP2 26.3.1", "known_error": "In our tests on 16 doped crystals with gaps under 1 eV in r²SCAN, it missed 66 measured coefficients by 20 μV/K in the median, and nine in ten by under 70."}, "notes": ["BoltzTraP2 interpolated the bands from 594 k-points that symmetry leaves distinct, and misses further points near the edges by about 4 meV.", "Each mass is that of one parabolic band with as many holes and the same conductivity or Seebeck coefficient. Those are of the holes alone, and count the undoped crystal's own among them.", "The values without an axis are for grains of all orientations side by side.", "While one sign of carrier conducts, the coefficient depends on how the relaxation time changes with energy, and not on its length. The second set of values has scattering in proportion to the density of states, which in doped crystals missed measurements by more, nearly always falling short, and sometimes had the wrong sign.", "The highest power factor is sought among the dopings of 10¹⁷ to 10²¹ per cm³ that give the coefficient the carriers' own sign, and leave the Fermi level within 0.5 eV of the gap.", "Doping only moves the Fermi level in the static crystal's bands, which is crude at 10²¹ per cm³. Phonon drag and polarons are left out, and whether the crystal can be so doped or so heated isn't calculated."], "caution": "Some of these results are doubtful; see the notes after them.", "values": {"net_doping_per_cm3": [1e+18, 1e+19, 1e+20, 1e+21], "seebeck_coefficient_microvolt_per_K": {"300 K": [487, 292, 124, 28], "600 K": [539, 383, 195, 53], "900 K": [199, 392, 240, 78]}, "seebeck_coefficient_with_scattering_by_density_of_states_microvolt_per_K": {"300 K": [432, 238, 84, 5], "600 K": [358, 325, 146, 14], "900 K": [-69, 263, 185, 29]}, "seebeck_coefficient_by_axis_microvolt_per_K": {"a": {"300 K": [493, 298, 127, 26], "600 K": [560, 386, 196, 50], "900 K": [298, 406, 240, 73]}, "c": {"300 K": [468, 273, 109, 34], "600 K": [467, 370, 188, 64], "900 K": [-19, 341, 242, 92]}}, "conductivity_over_relaxation_time_1e18_per_ohm_m_s": {"300 K": [0.13, 1.3, 13, 97], "600 K": [0.13, 1.2, 12, 92], "900 K": [0.5, 1.2, 11, 86]}, "conductivity_over_relaxation_time_by_axis_1e18_per_ohm_m_s": {"a": {"300 K": [0.15, 1.5, 15, 110], "600 K": [0.15, 1.4, 14, 110], "900 K": [0.51, 1.5, 13, 100]}, "c": {"300 K": [0.097, 0.95, 8.1, 62], "600 K": [0.091, 0.8, 7.4, 60], "900 K": [0.46, 0.83, 6.9, 57]}}, "undoped_seebeck_coefficient_microvolt_per_K": {"300 K": 113, "600 K": 141, "900 K": 115}, "undoped_seebeck_coefficient_with_scattering_by_density_of_states_microvolt_per_K": {"300 K": -635, "600 K": -270, "900 K": -125}, "undoped_seebeck_coefficient_by_axis_microvolt_per_K": {"a": {"300 K": 529, "600 K": 337, "900 K": 229}, "c": {"300 K": -379, "600 K": -170, "900 K": -103}}, "undoped_conductivity_over_relaxation_time_1e18_per_ohm_m_s": {"300 K": 0.00011, "600 K": 0.045, "900 K": 0.47}, "undoped_conductivity_over_relaxation_time_by_axis_1e18_per_ohm_m_s": {"a": {"300 K": 8.7e-05, "600 K": 0.041, "900 K": 0.46}, "c": {"300 K": 0.00015, "600 K": 0.052, "900 K": 0.48}}, "undoped_carriers_of_each_sign_per_cm3": {"300 K": 420000000000000.0, "600 K": 2e+17, "900 K": 2.4e+18}, "fermi_level_below_the_valence_band_top_eV": {"300 K": [-0.08, -0.02, 0.07, 0.33], "600 K": [-0.22, -0.1, 0.04, 0.31], "900 K": [-0.3, -0.2, -0.01, 0.3]}, "conductivity_mass_in_electron_masses": {"300 K": [0.22, 0.22, 0.22, 0.29], "600 K": [0.23, 0.23, 0.23, 0.31], "900 K": [0.25, 0.25, 0.25, 0.33]}, "seebeck_mass_in_electron_masses": {"300 K": [0.95, 0.96, 1.0, 0.92], "600 K": [0.98, 0.98, 0.99, 0.9], "900 K": [0.97, 0.97, 0.97, 0.9]}, "highest_power_factor_over_relaxation_time_1e10_W_per_m_K2_s": {"300 K": 19, "600 K": 49, "900 K": 76}, "doping_at_that_power_factor_per_cm3": {"300 K": 9e+19, "600 K": 2e+20, "900 K": 3e+20}, "seebeck_coefficient_at_that_power_factor_microvolt_per_K": {"300 K": 128, "600 K": 147, "900 K": 160}, "gap_of_these_bands_eV": 0.52}, "structure": {"cell": {"a": 8.284, "c": 21.624}, "sites": [["Ge", "3a", 0, 0, 0], ["Ge", "3a", 0, 0, 0.4993], ["Ge", "9b", 0.1585, 0.8415, 0.8318], ["Ge", "9b", 0.1654, 0.8346, 0.334], ["Te", "3a", 0, 0, 0.2663], ["Te", "9b", 0.1665, 0.8335, 0.0991], ["Te", "9b", 0.1666, 0.8334, 0.5991], ["Se", "3a", 0, 0, 0.7716]], "relaxed_in": "r²SCAN+rVV10", "starting_structure": "an ordered model of a disordered alloy, made by putting other elements into a structure from the Materials Project or the Crystallography Open Database and relaxing it with the learned potential PET-OMat"}, "ground_state": {"method": "r²SCAN+rVV10", "program": "dft", "energy_above_hull_meV_per_atom": 37, "magnetic_order": "none"}, "notes_on_the_results": {"notes": ["The bands are r²SCAN's, corrected by a fit to HSE06's own levels at 46 k-points. Near the edges the fit misses a point that is left out of it by about 8 meV, on average.", "The bands have a gap of 0.52 eV, against a gap of 0.36 eV in r²SCAN with spin–orbit coupling. HSE06 was made self-consistent on a thin k-mesh, which can widen a narrow gap by about 0.05 eV.", "Within 0.3 eV of their top, the valence bands have maxima at a point near k = (0.03, 0.28, 1.35) (6 valleys, with one spin), at a point near k = (0, 0.33, 1.47) (6 valleys, with one spin, 0.14 eV lower) and at a point near k = (0.03, 0.03, 0) (one valley, with one spin, 0.28 eV lower). Here k is in the reciprocal axes of the conventional cell. Valleys with a barrier of under 15 meV between them count as one. Where the coupling parts the spins, a valley that is named for a point may lie beside it.", "The undoped crystal's own electrons and holes change the coefficient by 10 μV/K or more up to 10¹⁸ per cm³ at 600 K and up to 10¹⁹ at 900 K, and the second set's often at heavier doping and lower temperature too. Those values hang on the gap, and on giving electrons and holes the same relaxation time.", "The undoped values hang on the gap, and the coefficient above all on the assumption that electrons and holes have the same relaxation time. At 300, 600 and 900 K the two sets disagree even in its sign, so the bands alone don't settle it. At 300 K they hold only for a perfect crystal, since a real one's defects can outnumber so few carriers. At 300 K the coefficient can be tens of μV/K off, since the sums count no state over 18 kT from the Fermi level.", "The remaining notes are on the crystal's structure and ground state.", "In r²SCAN+rVV10, a gap as narrow as this crystal's is often half the real one, or less."]}, "run_times": {"this_property": ["r²SCAN single point (16 atoms, 3×3×3 k-mesh): 13 s on 4 vCPUs (Intel Xeon 6975P-C).", "r²SCAN single point (16 atoms, 98 k-points): 8 s on 16 vCPUs (AMD EPYC).", "r²SCAN single point with band energies (16 atoms, 4×4×4 k-mesh, bands at 51 k-points): 17 s on 16 vCPUs (AMD EPYC).", "r²SCAN single point with band energies, 3 runs (16 atoms, 4×4×4 k-mesh): from 40 s (bands at 22 k-points) to 55 s (bands at 25 k-points) on 4 vCPUs (Intel Xeon), summing to 2.3 min.", "r²SCAN+SOC single point with band energies, 17 runs (16 atoms, 4×4×4 k-mesh): from 31 s (bands at 4 k-points) to 1.8 min (bands at 63 k-points) on 16 vCPUs (AMD EPYC), summing to 21 min.", "Gaussian-process model of a hybrid's correction to the bands, 4 runs: 4 to 6 s each on 4 vCPUs (AMD EPYC), summing to 19 s.", "HSE06+SOC single point with band energies, 6 runs (16 atoms, 2×2×2 k-mesh, light settings): from 2.2 min (bands at 6 k-points) to 3.6 min (bands at 9 k-points) on 32 vCPUs (AMD EPYC), summing to 19 min.", "BoltzTraP2, band interpolation and Boltzmann transport (16 atoms, 32 bands, 594 irreducible k-points): 11 s on 4 vCPUs (AMD EPYC).", "BoltzTraP2, band interpolation and search for valleys (16 atoms, 32 bands, 594 irreducible k-points): 9 s on 4 vCPUs (AMD EPYC).", "Together these used 16 vCPU-hours."]}}